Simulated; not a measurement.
{"formula": "RbOs2O6", "space_group": "Fd-3m", "property": "relaxed structure and ground state", "method": {"name": "PBEsol", "program": "dft", "in_general": "The crystal is relaxed with density functional theory in a plane-wave PAW code, using PBEsol, a GGA functional, with spin. DFT starts from a learned potential's guess (PET-MAD or PET-OMat) where that lies near the starting structure, and from the starting structure too where the guess goes far. A few collinear magnetic orders are tried wherever a moment survives, and the relaxation keeps the starting symmetry unless such an order lowers it. All this is at 0 K, for perfectly ordered crystals, without zero-point energy, spin–orbit coupling, a Hubbard U or long-range dispersion forces."}, "structure": {"origin_choice": 2, "cell": {"a": 10.107}, "sites": [["Rb", "8a", 0.125, 0.125, 0.125], ["Os", "16d", 0.5, 0.5, 0.5], ["O", "48f", 0.4352, 0.125, 0.125]], "relaxed_in": "PBEsol", "starting_structure": "a measured one from the Crystallography Open Database", "before_relaxation": {"space_group": "Fd-3m", "origin_choice": 2, "cell": {"a": 10.114}, "sites": [["Rb", "8a", 0.125, 0.125, 0.125], ["Os", "16d", 0.5, 0.5, 0.5], ["O", "48f", 0.4332, 0.125, 0.125]]}}, "values": {"volume_Å3_per_atom": 14.34, "density_g_per_cm3": 7.23, "formation_energy_eV_per_atom": -1.285, "band_gap_eV": 0.0, "magnetic_order": "none"}, "measured": ["Measured at 300 K: a = 10.114 Å (Galati et al., Journal of Materials Chemistry, 2006; COD 7202515). The relaxed volume is 0.2% smaller. In the measured cell, the relaxed fractional coordinates put every atom within 0.02 Å of its measured place."], "notes_on_the_results": {"notes": ["Relaxed RbOs₂O₆: space group Fd-3m, 18 atoms in the primitive cell, 14.34 Å³ per atom, 7.23 g/cm³", "Neighbours: Rb has 18 O (6 at 3.14 and 12 at 3.62 Å). Os has 6 O at 1.90 Å [OsO₆ octahedron]. O has 2 Os at 1.90 Å (140° apart) and 3 Rb (1 at 3.14 and 2 at 3.62 Å). The shortest Os–Os distance is 3.57 Å.", "Formation energy: −1.285 eV per atom, from bcc Rb (space group Im-3m), hcp Os (space group P6_3/mmc) and O₂ molecules.", "Magnetism: no moments. No lower state came from starting with parallel or opposed spins.", "Band gap (PBEsol): none, as the valence and conduction bands overlap, by at least 0.54 eV. The density of states at the Fermi level, averaged over about 0.1 eV, is 0.29 per eV per atom."]}, "run_times": {"this_calculation": ["PBEsol single point, 9 runs: from 9 s (18 atoms, 4×4×4 k-mesh, spin-polarised, light settings) to 94 s (36 atoms, 32 k-points, spin-polarised, light settings) on 4 vCPUs (Intel Xeon), summing to 5.9 min.", "PBEsol relaxation (18 atoms, 6×6×6 k-mesh, 4 steps): 43 s on 4 vCPUs (Intel Xeon).", "PBEsol single point with band energies, 3 runs (18 atoms, 6×6×6 k-mesh): from 16 s (bands at 6 k-points) to 37 s (bands at 47 k-points) on 4 vCPUs (Intel Xeon), summing to 71 s.", "PBEsol single point with band energies (18 atoms, 6×6×6 k-mesh, bands at 109 k-points): 16 s on 16 vCPUs (Intel Xeon).", "Together these used 36 vCPU-minutes."]}}